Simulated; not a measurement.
{"formula": "SrCu3Ge2", "space_group": "C2/m", "property": "relaxed structure and formation energy", "method": {"name": "r²SCAN", "program": "dft", "known_error": "On alloys and other crystals with few anions or none in our tests, it missed measured formation enthalpies by 0.05 eV per atom and volumes by 1.5% on average. Its competing phases and elements may have used any of our builds. Put on one zero, their energies agreed within 0.13 meV per atom in nine of ten, but about one magnetic run in fifty ended in another state."}, "notes": ["A learned potential took the relaxation's first steps, and DFT finished it. No distortion of lower symmetry was looked for, except any that an order of spins or orbitals brings, so the crystal may be unstable against one.", "The hull is built from a list of measured and predicted phases of these elements, in the same method. Most of those were relaxed by a learned potential and then loosely by DFT, which in a few left the potential's cell as it was.", "In our tests the cohesive energies of 22 transition metals missed by 0.4 eV per atom on average, and a compound carries its elements' errors in proportion.", "The states at the Fermi level are averaged over about 0.1 eV.", "A label such as Cu1 counts that element's sites, in the structure's order.", "The formation energy is relative to fcc Sr (ferromagnetic in r²SCAN, unlike the real metal; the moments lower that metal by about 8 meV per Sr atom), fcc Cu and diamond Ge.", "Our list of phases has no other structure of this formula, so none was compared."], "values": {"formation_energy_eV_per_atom": -0.28, "energy_above_hull_meV_per_atom": 56, "cohesive_energy_eV_per_atom": 3.82, "band_gap_eV": 0.0, "states_at_fermi_level_per_eV_per_atom": 0.41, "unenhanced_sommerfeld_coefficient_mJ_per_K2_per_mol_of_atoms": 0.96, "density_g_per_cm3": 6.63, "volume_Å3_per_atom": 17.67, "magnetic_order": "none", "dimensions_of_bonding": 3, "is_polar": false, "nearest_neighbours_Å": {"Cu–Ge": 2.38, "Sr–Ge": 3.24}, "neighbours": {"Sr": "7 Ge at 3.24 to 3.33 Å and 7 Cu at 3.29 to 3.52 Å", "Cu1": "3 Ge (2 at 2.38 and 1 at 2.46 Å), 5 Cu (1 at 2.44, 2 at 2.71 and 2 at 2.73 Å) and 2 Sr at 3.31 and 3.40 Å [2 more Cu at 3.07 Å]", "Cu2": "4 Ge (1 at 2.44, 1 at 2.51 and 2 at 2.53 Å), 3 Cu (1 at 2.49 and 2 at 2.71 Å) and 3 Sr (2 at 3.29 and 1 at 3.33 Å) [2 more Cu at 3.07 Å]", "Cu3": "3 Ge (1 at 2.46 and 2 at 2.53 Å), 6 Cu at 2.49 to 2.73 Å and 2 Sr at 3.52 Å [1 more Ge at 2.96 Å]", "Ge1": "6 Cu (1 at 2.44, 1 at 2.46 and 4 at 2.53 Å) and 3 Sr (2 at 3.25 and 1 at 3.26 Å)", "Ge2": "4 Cu (2 at 2.38, 1 at 2.46 and 1 at 2.51 Å), 1 Ge at 2.61 Å and 4 Sr (2 at 3.24 and 2 at 3.33 Å) [1 more Cu at 2.96 Å]"}, "lowest_mixture_of_other_formulas": [{"formula": "SrCu2Ge2", "space_group": "I4/mmm", "share_of_atoms": 0.833, "formation_energy_eV_per_atom": -0.403, "structure_is_from": "the Materials Project"}, {"formula": "Cu", "share_of_atoms": 0.167}], "energy_above_that_mixture_meV_per_atom": 56}, "structure": {"cell": {"a": 15.727, "b": 4.081, "c": 7.242, "beta": 114.13}, "sites": [["Sr", "4i", 0.1513, 0, 0.072], ["Cu", "4i", 0.0307, 0, 0.37], ["Cu", "4i", 0.3117, 0, 0.5465], ["Cu", "4i", 0.4138, 0, 0.3594], ["Ge", "4i", 0.1841, 0, 0.6565], ["Ge", "4i", 0.4773, 0, 0.8053]], "relaxed_in": "r²SCAN", "before_relaxation": {"source": "a calculated one from the Alexandria database", "space_group": "C2/m", "cell": {"a": 15.851, "b": 4.131, "c": 7.307, "beta": 114.35}, "sites": [["Sr", "4i", 0.152, 0, 0.0737], ["Cu", "4i", 0.0299, 0, 0.3683], ["Cu", "4i", 0.3115, 0, 0.5462], ["Cu", "4i", 0.4128, 0, 0.3541], ["Ge", "4i", 0.1837, 0, 0.6592], ["Ge", "4i", 0.477, 0, 0.8073]]}}, "notes_on_the_results": {"notes": ["No lower state came from starting with parallel or opposed spins."]}, "run_times": {"relaxation_and_ground_state": ["The learned potential PET-MAD, first guess at the structure, which DFT may not use (12 atoms): 13 s on 4 vCPUs (Intel Xeon).", "r²SCAN single point, 2 runs (12 atoms): 28 s (160 k-points, light settings) and 32 s (48 k-points, spin-polarised) on 4 vCPUs (Intel Xeon).", "r²SCAN single point, 10 runs: from 8 s (12 atoms, 160 k-points, spin-polarised, light settings) to 78 s (24 atoms, 120 k-points, spin-polarised, light settings) on 16 vCPUs, summing to 4.2 min.", "r²SCAN relaxation, 2 runs (12 atoms): 16 s (200 k-points, 6 steps) and 49 s (432 k-points, 5 steps) on 16 vCPUs.", "r²SCAN single point with band energies (12 atoms, 240 k-points, bands at 282 k-points): 27 s on 16 vCPUs (Intel Xeon).", "Together these used 96 vCPU-minutes."]}}